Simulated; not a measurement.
{"formula": "K10O3Br4", "space_group": "I4/mmm", "property": "spin–orbit splittings at the band edges", "method": {"name": "r²SCAN with spin–orbit coupling", "program": "dft", "known_error": "In our tests on 11 semiconductors with no atom heavier than tellurium, r²SCAN's split-off energies were typically 5% under the measured ones (in Carrier and Wei, arXiv:cond-mat/0403409), while its gaps are usually too narrow, and its spin splittings have had only one test against measurement (Sakano et al., arXiv:1205.3005)."}, "notes": ["The bands, and so the gap, were made self-consistent with spin–orbit coupling, with no atom moved.", "The crystal has an inversion, which with time reversal keeps every level twofold, so no band's spins are split.", "The remaining notes are on the crystal's structure and ground state.", "The gap in r²SCAN+rVV10 is typically 20 to 30% too narrow, by our tests."], "structure": {"cell": {"a": 5.132, "c": 36.849}, "sites": [["K", "4c", 0, 0.5, 0], ["K", "4e", 0, 0, 0.07], ["K", "4e", 0, 0, 0.2087], ["K", "8g", 0, 0.5, 0.1387], ["O", "2a", 0, 0, 0], ["O", "4e", 0, 0, 0.1405], ["Br", "4e", 0, 0, 0.2982], ["Br", "4e", 0, 0, 0.4311]], "relaxed_in": "r²SCAN+rVV10", "starting_structure": "a calculated one from the Alexandria database"}, "values": {"r²SCAN_gap_without_the_coupling_eV": 1.4, "r²SCAN_gap_with_the_coupling_eV": 1.4, "valence_top_at": "Γ", "conduction_bottom_at": "Γ", "valence_spin_splitting_meV": 0, "valence_spin_splitting_coefficient_α_eV_Å": 0, "conduction_spin_splitting_meV": 0, "conduction_spin_splitting_coefficient_α_eV_Å": 0}, "ground_state": {"method": "r²SCAN+rVV10", "program": "dft", "energy_above_hull_meV_per_atom": 1, "magnetic_order": "none"}, "notes_on_the_results": {"notes": ["Without the coupling, neither edge is a threefold level that lies clear of the other bands, so no split-off energy is given."]}, "run_times": {"this_property": ["r²SCAN single point, 2 runs (17 atoms): 14 s (25 k-points) and 23 s (81 k-points) on 4 vCPUs (Intel Xeon).", "r²SCAN single point with band energies (17 atoms, 25 k-points, bands at 29 k-points): 7 s on 16 vCPUs (Intel Xeon).", "r²SCAN single point with band energies, 3 runs (17 atoms, 25 k-points): from 15 s (bands at 4 k-points) to 17 s (bands at 6 k-points) on 4 vCPUs (Intel Xeon), summing to 47 s.", "r²SCAN+SOC single point with band energies (17 atoms, 25 k-points, with a search for the band edges over many further k-points): 13 s on 16 vCPUs (Intel Xeon).", "Together these used 11 vCPU-minutes."]}}